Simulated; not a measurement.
{"formula": "KNa2O(OH)", "space_group": "I4mm", "property": "point defect", "of": {"defect": "O vacancy", "site": ["O", "2a", 0, 0, 0.364]}, "method": {"name": "r²SCAN supercell at one k-point, searched from several starting structures in PBEsol, corrected for its size, and set against HSE06's band edges", "program": "VASP 6.6.1, with our DFT code for the band edges and the permittivity, and pydefect 0.10.1 for the correction", "known_error": "Seven anion vacancies' levels were 0.6 eV from measured ones on average; formation energies were 0.5 eV off for Schottky and Frenkel pairs, nearly all in halides, and a like calculation of neutral oxygen vacancies was 0.8 eV off."}, "notes": ["The remaining notes are on the crystal's structure and ground state.", "The gap in r²SCAN is typically 20 to 30% too narrow, by our tests."], "caution": "Some of these results are doubtful; see the notes after them.", "structure": {"cell": {"a": 3.901, "c": 10.448}, "sites": [["K", "2a", 0, 0, 0], ["Na", "4b", 0, 0.5, 0.2416], ["O", "2a", 0, 0, 0.364], ["O", "2a", 0, 0, 0.6302], ["H", "2a", 0, 0, 0.4601]], "relaxed_in": "r²SCAN", "starting_structure": "a calculated one, made by putting other elements into a structure from the Materials Project or the Crystallography Open Database and relaxing it with the learned potential PET-OMat"}, "values": {"host_band_gap_eV": 3.84, "stable_charges": [2, 1, 0], "further_charges_may_be_stable": true, "transition_levels": [{"charges": "+2/+1", "above_valence_band_eV": 1.66, "below_conduction_band_eV": 2.18}, {"charges": "+1/0", "above_valence_band_eV": 2.11, "below_conduction_band_eV": 1.73}], "formation_energy_with_fermi_level_at_valence_band_top_eV": {"+2": -2.92, "+1": -1.27, "0": 0.84}, "formation_energy_with_fermi_level_in_mid_gap_eV": 0.66, "growth_for_these_energies": {"favours_the_defect": "most", "chemical_potentials_from_elements_at_0_K_eV": {"O": -3.61}, "in_equilibrium_with": ["the phases into which the crystal would decompose, in its place", "H₂ gas at 1000 K and 1 bar", "elemental K", "solid KOH from the Materials Project"]}, "opposite_growth": {"chemical_potentials_from_elements_at_0_K_eV": {"O": -1.1}, "in_equilibrium_with": ["the phases into which the crystal would decompose, in its place", "O₂ gas at 1000 K and 1 bar"], "adds_to_formation_energy_eV": 2.51}, "unpaired_electrons": {"+2": 0, "+1": 1, "0": 0}}, "ground_state": {"method": "r²SCAN", "program": "our DFT code", "energy_above_hull_meV_per_atom": 41, "magnetic_order": "none"}, "notes_on_the_results": {"notes": ["Charges from +2 to 0 were calculated, in a supercell of 54 atoms whose images lie 9.8 Å apart. There, at one mean-value k-point, away from Γ, VASP relaxed seven defect structures with PBEsol, and then, with r²SCAN, the best at each charge that the defect held. A relaxation stops, often at its first step in the second functional, once it is predicted to gain under 4 meV more in the first or 8 meV in the second, and that gain is counted. One that runs out of steps may have up to 50 meV left. The size correction (after Kumagai and Oba) uses a static permittivity of 8.2 to 14.2 by axis. Of two sites it is on the one that is lowest at a charge of +2, by 0.46 eV in PBEsol. Its other charges were started only there, and on another site its levels may differ.", "Aligned by the mean electrostatic potential, HSE06's valence-band top lies 0.73 eV below r²SCAN's, and its conduction-band bottom 0.13 eV above r²SCAN's, whose gap is 2.98 eV with the supercell's settings. Unless it is said below, a deep level stays put while those edges move, so its depth changes by that edge's shift.", "At a charge of +2, its nearest H (at first 1.00 Å away) moves about 0.85 Å outwards. At a charge of +1, with one unpaired electron, its nearest H (at first 1.00 Å away) moves about 0.95 Å outwards. At a charge of 0, one H atom nearby moves 1.4 Å, into the empty site, and then has 4 Na at 2.25 Å.", "These energies put the crystal 41 meV per atom above its competing phases of other formulas, so it is taken as level with them, which narrows the chemical potentials' range or fixes them.", "At a charge of 0 the defect can capture a hole from the valence-band top, which frees 2.11 eV. Its luminescence isn't settled, since with the atoms held the charge of +1 didn't stay on the defect, so these numbers are only for information. The atoms then rearrange, by 4.9 amu^½ Å in mass-weighted distance, and give 2.09 eV to phonons, so the emission peaks at 0.02 eV. Of that relaxation, 0.47 eV is the correction for the cell's size, mostly for the ions' polarisation beyond it. The motion and its forces are only those within the cell. An atom moves by 1.5 Å or more, so that distance is too long if a like site lies nearer. By the forces that set off that motion, the phonons' mean energy is 9 meV, and so the Huang–Rhys factor is 222. That makes the band 0.33 eV wide at half its height in the cold, and 0.78 eV at 300 K. The two states' parabolas cross 0.00 eV up, which is the classical barrier to capture without light. Any error in HSE06's gap passes into these energies.", "No run was made at a negative charge, since the search stops where PBEsol shows no level of the defect's own for more electrons, so such a state isn't ruled out.", "H₂ and O₂ are taken as no richer than at 1000 K and 1 bar, and all else is at 0 K. With the Fermi level less than 1.46 eV above the valence-band top its energy is below zero, so it would form until it had pushed the Fermi level back.", "At a charge of 0 it has in effect become H on O's site beside a vacancy of H. No barrier to that change was calculated, so a plain vacancy may persist, with other levels. Only the nearest neighbours are listed, so longer bonds may be left out. HSE06 often makes so wide a gap too narrow, by a few tenths of an eV or, in the widest, by over 2 eV, so levels may lie further from one edge or both than is given, and one just inside the true gap may be missed. The edges' error also passes into the formation energies of charged states, and of those with a shallow or localised carrier."]}, "run_times": {"this_property": ["Our DFT code, r²SCAN single point (6 atoms, 128 k-points): 5 s on 4 vCPUs (Intel Xeon).", "Our DFT code, HSE06 single point with band energies, 2 runs (6 atoms, 147 k-points): 2.6 min (bands at 2 k-points) and 2.7 min (bands at 1 k-point) on 16 vCPUs (Intel Xeon).", "Our DFT code, r²SCAN single point with band energies (6 atoms, 243 k-points, bands at 4 k-points): 5 s on 4 vCPUs (Intel Xeon).", "Our DFT code, r²SCAN DFPT Γ-point phonons, permittivity and Born charges with their ground state (6 atoms, 128 k-points, further k-points of its own for the field's response): 17 s on 4 vCPUs (Intel Xeon).", "pydefect, finite-size charge corrections, 10 runs: 1 to 3 s each on 4 vCPUs, summing to 20 s.", "Its runs, timed or not, include those on the perfect crystal, and any on an element, but not those behind its hull of competing phases."]}}